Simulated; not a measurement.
{"series": "Ions by the loss of Cl from ZrCl2X, in the gas", "what_changes": "the ligand X", "about": "These values are gathered from the members' own records, and the series may have further members that aren't given here. A pair of members is compared in the methods that have both. The methods disagree on it if two put it in opposite orders, each by more than any stated margin, and it's otherwise too close to tell if one is within that margin. Signs are counted likewise. A percentage is null where the mean size is within the margin. Agreement between methods doesn't show that they're right.", "quantities": [{"quantity": "the threshold at 0 K of dissociative attachment, with the electron on what is lost, in eV", "methods_and_checks": ["A threshold is the least energy that an electron has to bring for the parts at rest, with no barrier or resonance calculated, and a negative one means that the step gives out energy. Single points in PySCF, in a triple-zeta basis with diffuse functions (quadruple zeta for CCSD(T)), on ωB97X-D3(BJ) structures, with a shared spin–orbit shift and, unless the value is vertical, zero-point energy. A member may never have been made. Each ion has the lowest form that any start reached. Other isomers weren't searched for, and may lie lower. Thresholds of attachment aren't checked against measurements."], "members": [{"member": "e⁻ + ZrCpCl2 → ZrCpCl + Cl⁻ (X = Cp)", "ωB97M-V": 1.59, "PBE0-D3(BJ)": 1.54, "r²SCAN-D4": 1.54, "B2GP-PLYP-D3(BJ)": 1.66, "CCSD(T)": 1.62}, {"member": "e⁻ + ZrHCl2 → ZrHCl + Cl⁻ (X = H)", "ωB97M-V": 1.76, "PBE0-D3(BJ)": 1.74, "r²SCAN-D4": 1.75, "B2GP-PLYP-D3(BJ)": 1.87, "CCSD(T)": 1.87}, {"member": "e⁻ + ZrMeCl2 → ZrMeCl + Cl⁻ (X = Me)", "note": "The singlet of ZrMeCl lies too close to its triplet to be sure of its spin.", "ωB97M-V": 1.82, "PBE0-D3(BJ)": 1.79, "r²SCAN-D4": 1.8, "B2GP-PLYP-D3(BJ)": 1.92, "CCSD(T)": 1.91}, {"member": "e⁻ + ZrEtCl2 → ZrEtCl + Cl⁻ (X = Et)", "note": "ZrEtCl2 has 1 further Zr–C contact at a bonding distance (2.58 Å) and 1 further Zr–H contact at a bonding distance (2.15 Å). ZrEtCl has 1 further Zr–C contact at a bonding distance (2.60 Å) and 1 further Zr–H contact at a bonding distance (2.17 Å). The singlet of ZrEtCl lies too close to its triplet to be sure of its spin.", "ωB97M-V": 1.81, "PBE0-D3(BJ)": 1.79, "r²SCAN-D4": 1.79, "B2GP-PLYP-D3(BJ)": 1.91, "CCSD(T)": 1.88}, {"member": "e⁻ + ZrFCl2 → ZrFCl + Cl⁻ (X = F)", "ωB97M-V": 1.77, "PBE0-D3(BJ)": 1.77, "r²SCAN-D4": 1.78, "B2GP-PLYP-D3(BJ)": 1.86, "CCSD(T)": 1.84}, {"member": "e⁻ + ZrCl3 → ZrCl2 + Cl⁻ (X = Cl)", "ωB97M-V": 1.68, "PBE0-D3(BJ)": 1.69, "r²SCAN-D4": 1.72, "B2GP-PLYP-D3(BJ)": 1.78, "CCSD(T)": 1.76}, {"member": "e⁻ + ZrCl2Br → ZrClBr + Cl⁻ (X = Br)", "ωB97M-V": 1.67, "PBE0-D3(BJ)": 1.68, "r²SCAN-D4": 1.71, "B2GP-PLYP-D3(BJ)": 1.77, "CCSD(T)": 1.74}, {"member": "e⁻ + ZrCl2I → ZrClI + Cl⁻ (X = I)", "ωB97M-V": 1.65, "PBE0-D3(BJ)": 1.67, "r²SCAN-D4": 1.69, "B2GP-PLYP-D3(BJ)": 1.75, "CCSD(T)": 1.73}, {"member": "e⁻ + ZrCl2(NH2) → ZrCl(NH2) + Cl⁻ (X = NH2, amido)", "note": "The singlet of ZrCl(NH2) lies too close to its triplet to be sure of its spin.", "ωB97M-V": 1.87, "PBE0-D3(BJ)": 1.85, "r²SCAN-D4": 1.87, "B2GP-PLYP-D3(BJ)": 1.96, "CCSD(T)": 1.94}, {"member": "e⁻ + ZrCl2(NMe2) → ZrCl(NMe2) + Cl⁻ (X = NMe2, dimethylamido)", "note": "The methods disagree on the spin of ZrCl(NMe2): the singlet is lower in ωB97M-V, by up to 0.02 eV. The relaxed ZrCl(NMe2) is taken as the triplet in every method.", "ωB97M-V": 1.9, "PBE0-D3(BJ)": 1.85, "r²SCAN-D4": 1.85, "B2GP-PLYP-D3(BJ)": 1.98, "CCSD(T)": 1.97}, {"member": "e⁻ + ZrCl2(NEtMe) → ZrCl(NEtMe) + Cl⁻ (X = NEtMe, ethylmethylamido)", "note": "The methods disagree on the spin of ZrCl(NEtMe): the singlet is lower in ωB97M-V, by up to 0.02 eV. The relaxed ZrCl(NEtMe) is taken as the triplet in every method.", "ωB97M-V": 1.87, "PBE0-D3(BJ)": 1.82, "r²SCAN-D4": 1.81, "B2GP-PLYP-D3(BJ)": 1.95, "CCSD(T)": 1.93}, {"member": "e⁻ + ZrCl2(NEt2) → ZrCl(NEt2) + Cl⁻ (X = NEt2, diethylamido)", "note": "The methods disagree on the spin of ZrCl(NEt2): the singlet is lower in ωB97M-V, by up to 0.05 eV. The relaxed ZrCl(NEt2) is taken as the triplet in every method.", "ωB97M-V": 1.88, "PBE0-D3(BJ)": 1.83, "r²SCAN-D4": 1.81, "B2GP-PLYP-D3(BJ)": 1.95}, {"member": "e⁻ + ZrCl2(OH) → ZrCl(OH) + Cl⁻ (X = OH, hydroxo)", "note": "The singlet of ZrCl(OH) lies too close to its triplet to be sure of its spin.", "ωB97M-V": 1.81, "PBE0-D3(BJ)": 1.78, "r²SCAN-D4": 1.8, "B2GP-PLYP-D3(BJ)": 1.87, "CCSD(T)": 1.85}, {"member": "e⁻ + ZrCl2(OMe) → ZrCl(OMe) + Cl⁻ (X = OMe, methoxo)", "note": "The singlet of ZrCl(OMe) lies too close to its triplet to be sure of its spin.", "ωB97M-V": 1.83, "PBE0-D3(BJ)": 1.8, "r²SCAN-D4": 1.82, "B2GP-PLYP-D3(BJ)": 1.9, "CCSD(T)": 1.88}, {"member": "e⁻ + ZrCl2(OEt) → ZrCl(OEt) + Cl⁻ (X = OEt, ethoxo)", "note": "The singlet of ZrCl(OEt) lies too close to its triplet to be sure of its spin.", "ωB97M-V": 1.84, "PBE0-D3(BJ)": 1.81, "r²SCAN-D4": 1.82, "B2GP-PLYP-D3(BJ)": 1.91, "CCSD(T)": 1.9}, {"member": "e⁻ + ZrCl2(OiPr) → ZrCl(OiPr) + Cl⁻ (X = OiPr, isopropoxo)", "note": "The singlet of ZrCl(OiPr) lies too close to its triplet to be sure of its spin.", "ωB97M-V": 1.85, "PBE0-D3(BJ)": 1.82, "r²SCAN-D4": 1.83, "B2GP-PLYP-D3(BJ)": 1.92, "CCSD(T)": 1.9}, {"member": "e⁻ + ZrCl2(OtBu) → ZrCl(OtBu) + Cl⁻ (X = OtBu, tert-butoxo)", "note": "The singlet of ZrCl(OtBu) lies too close to its triplet to be sure of its spin.", "ωB97M-V": 1.85, "PBE0-D3(BJ)": 1.82, "r²SCAN-D4": 1.84, "B2GP-PLYP-D3(BJ)": 1.93}], "agreement": {"margin": 0.05, "all methods": {"on_each_member's_sign": {"agree": 17, "disagree": 0}, "on_each_pair's_order": {"agree": 62, "disagree": 0, "too_close_to_tell": 74}}, "PBE0-D3(BJ) against ωB97M-V": {"on_each_member's_sign": {"agree": 17, "disagree": 0}, "on_each_pair's_order": {"agree": 70, "disagree": 0, "too_close_to_tell": 66}, "mean_difference": -0.0235, "mean_absolute_difference_as_percent_of_the_mean_size": 1.6, "mean_absolute_difference_in_changes_between_members_as_percent_of_their_mean_size": 24.3}, "r²SCAN-D4 against ωB97M-V": {"on_each_member's_sign": {"agree": 17, "disagree": 0}, "on_each_pair's_order": {"agree": 67, "disagree": 0, "too_close_to_tell": 69}, "mean_difference": -0.0129, "mean_absolute_difference_as_percent_of_the_mean_size": 1.6, "mean_absolute_difference_in_changes_between_members_as_percent_of_their_mean_size": 37.0}, "B2GP-PLYP-D3(BJ) against ωB97M-V": {"on_each_member's_sign": {"agree": 17, "disagree": 0}, "on_each_pair's_order": {"agree": 74, "disagree": 0, "too_close_to_tell": 62}, "mean_difference": 0.0847, "mean_absolute_difference_as_percent_of_the_mean_size": 4.7, "mean_absolute_difference_in_changes_between_members_as_percent_of_their_mean_size": 17.1}, "CCSD(T) against ωB97M-V": {"on_each_member's_sign": {"agree": 15, "disagree": 0}, "on_each_pair's_order": {"agree": 63, "disagree": 0, "too_close_to_tell": 42}, "mean_difference": 0.0667, "mean_absolute_difference_as_percent_of_the_mean_size": 3.7, "mean_absolute_difference_in_changes_between_members_as_percent_of_their_mean_size": 21.3}}}, {"quantity": "the threshold at 0 K of dissociative ionisation, in eV", "methods_and_checks": ["A threshold is the least energy that an electron has to bring for the parts at rest, with no barrier or resonance calculated, and a negative one means that the step gives out energy. Single points in PySCF, in a triple-zeta basis with diffuse functions (quadruple zeta for CCSD(T)), on ωB97X-D3(BJ) structures, with a shared spin–orbit shift and, unless the value is vertical, zero-point energy. A member may never have been made. Each ion has the lowest form that any start reached. Other isomers weren't searched for, and may lie lower. The check that follows covers only the members that are marked as within it. On 16 measured thresholds of dissociative ionisation (of halomethanes, three hydrides and three carbonyls), ωB97M-V is off by a mean of 0.25 eV (2.1%), which passes the limit of 3% that was set beforehand, as do its trends."], "members": [{"member": "e⁻ + ZrCpCl2 → ZrCpCl⁺ + Cl + 2 e⁻ (X = Cp)", "ωB97M-V": 11.38, "PBE0-D3(BJ)": 11.37, "r²SCAN-D4": 11.53, "B2GP-PLYP-D3(BJ)": 11.48, "CCSD(T)": 11.54}, {"member": "e⁻ + ZrHCl2 → ZrHCl⁺ + Cl + 2 e⁻ (X = H)", "ωB97M-V": 12.36, "PBE0-D3(BJ)": 12.34, "r²SCAN-D4": 12.42, "B2GP-PLYP-D3(BJ)": 12.4, "CCSD(T)": 12.41}, {"member": "e⁻ + ZrMeCl2 → ZrMeCl⁺ + Cl + 2 e⁻ (X = Me)", "ωB97M-V": 12.02, "PBE0-D3(BJ)": 11.97, "r²SCAN-D4": 12.03, "B2GP-PLYP-D3(BJ)": 12.05, "CCSD(T)": 12.09}, {"member": "e⁻ + ZrEtCl2 → ZrEtCl⁺ + Cl + 2 e⁻ (X = Et)", "note": "ZrEtCl2 has 1 further Zr–C contact at a bonding distance (2.58 Å) and 1 further Zr–H contact at a bonding distance (2.15 Å).", "ωB97M-V": 11.67, "PBE0-D3(BJ)": 11.66, "r²SCAN-D4": 11.73, "B2GP-PLYP-D3(BJ)": 11.71, "CCSD(T)": 11.74}, {"member": "e⁻ + ZrFCl2 → ZrFCl⁺ + Cl + 2 e⁻ (X = F)", "ωB97M-V": 12.5, "PBE0-D3(BJ)": 12.51, "r²SCAN-D4": 12.56, "B2GP-PLYP-D3(BJ)": 12.58, "CCSD(T)": 12.59}, {"member": "e⁻ + ZrCl3 → ZrCl2⁺ + Cl + 2 e⁻ (X = Cl)", "ωB97M-V": 12.47, "PBE0-D3(BJ)": 12.44, "r²SCAN-D4": 12.49, "B2GP-PLYP-D3(BJ)": 12.52, "CCSD(T)": 12.54}, {"member": "e⁻ + ZrCl2Br → ZrClBr⁺ + Cl + 2 e⁻ (X = Br)", "ωB97M-V": 12.43, "PBE0-D3(BJ)": 12.37, "r²SCAN-D4": 12.42, "B2GP-PLYP-D3(BJ)": 12.45, "CCSD(T)": 12.48}, {"member": "e⁻ + ZrCl2I → ZrClI⁺ + Cl + 2 e⁻ (X = I)", "ωB97M-V": 12.35, "PBE0-D3(BJ)": 12.27, "r²SCAN-D4": 12.32, "B2GP-PLYP-D3(BJ)": 12.33, "CCSD(T)": 12.36}, {"member": "e⁻ + ZrCl2(NH2) → ZrCl(NH2)⁺ + Cl + 2 e⁻ (X = NH2, amido)", "ωB97M-V": 11.96, "PBE0-D3(BJ)": 11.91, "r²SCAN-D4": 11.97, "B2GP-PLYP-D3(BJ)": 12.0, "CCSD(T)": 12.03}, {"member": "e⁻ + ZrCl2(NMe2) → ZrCl(NMe2)⁺ + Cl + 2 e⁻ (X = NMe2, dimethylamido)", "ωB97M-V": 11.62, "PBE0-D3(BJ)": 11.56, "r²SCAN-D4": 11.58, "B2GP-PLYP-D3(BJ)": 11.61, "CCSD(T)": 11.64}, {"member": "e⁻ + ZrCl2(NEtMe) → ZrCl(NEtMe)⁺ (rearranged) + Cl + 2 e⁻ (X = NEtMe, ethylmethylamido)", "note": "ZrCl(NEtMe)⁺ has 1 new Zr–C contact at a bonding distance (2.51 Å). So this value isn't comparable with an intact ion's.", "ωB97M-V": 11.25, "PBE0-D3(BJ)": 11.18, "r²SCAN-D4": 11.23, "B2GP-PLYP-D3(BJ)": 11.22, "CCSD(T)": 11.25}, {"member": "e⁻ + ZrCl2(NEt2) → ZrCl(NEt2)⁺ (rearranged) + Cl + 2 e⁻ (X = NEt2, diethylamido)", "note": "ZrCl(NEt2)⁺ has 1 new Zr–C contact at a bonding distance (2.49 Å). So this value isn't comparable with an intact ion's.", "ωB97M-V": 11.17, "PBE0-D3(BJ)": 11.1, "r²SCAN-D4": 11.15, "B2GP-PLYP-D3(BJ)": 11.15}, {"member": "e⁻ + ZrCl2(OH) → ZrCl(OH)⁺ + Cl + 2 e⁻ (X = OH, hydroxo)", "ωB97M-V": 12.03, "PBE0-D3(BJ)": 11.99, "r²SCAN-D4": 12.04, "B2GP-PLYP-D3(BJ)": 12.08, "CCSD(T)": 12.1}, {"member": "e⁻ + ZrCl2(OMe) → ZrCl(OMe)⁺ + Cl + 2 e⁻ (X = OMe, methoxo)", "ωB97M-V": 11.82, "PBE0-D3(BJ)": 11.76, "r²SCAN-D4": 11.8, "B2GP-PLYP-D3(BJ)": 11.82, "CCSD(T)": 11.86}, {"member": "e⁻ + ZrCl2(OEt) → ZrCl(OEt)⁺ + Cl + 2 e⁻ (X = OEt, ethoxo)", "ωB97M-V": 11.74, "PBE0-D3(BJ)": 11.68, "r²SCAN-D4": 11.71, "B2GP-PLYP-D3(BJ)": 11.74, "CCSD(T)": 11.78}, {"member": "e⁻ + ZrCl2(OiPr) → ZrCl(OiPr)⁺ + Cl + 2 e⁻ (X = OiPr, isopropoxo)", "ωB97M-V": 11.69, "PBE0-D3(BJ)": 11.61, "r²SCAN-D4": 11.65, "B2GP-PLYP-D3(BJ)": 11.67, "CCSD(T)": 11.73}, {"member": "e⁻ + ZrCl2(OtBu) → ZrCl(OtBu)⁺ + Cl + 2 e⁻ (X = OtBu, tert-butoxo)", "ωB97M-V": 11.65, "PBE0-D3(BJ)": 11.57, "r²SCAN-D4": 11.6, "B2GP-PLYP-D3(BJ)": 11.63}], "agreement": {"margin": 0.05, "all methods": {"on_each_member's_sign": {"agree": 17, "disagree": 0}, "on_each_pair's_order": {"agree": 121, "disagree": 0, "too_close_to_tell": 15}}, "PBE0-D3(BJ) against ωB97M-V": {"on_each_member's_sign": {"agree": 17, "disagree": 0}, "on_each_pair's_order": {"agree": 123, "disagree": 0, "too_close_to_tell": 13}, "mean_difference": -0.0482, "mean_absolute_difference_as_percent_of_the_mean_size": 0.4, "mean_absolute_difference_in_changes_between_members_as_percent_of_their_mean_size": 6.3}, "r²SCAN-D4 against ωB97M-V": {"on_each_member's_sign": {"agree": 17, "disagree": 0}, "on_each_pair's_order": {"agree": 123, "disagree": 0, "too_close_to_tell": 13}, "mean_difference": 0.00706, "mean_absolute_difference_as_percent_of_the_mean_size": 0.3, "mean_absolute_difference_in_changes_between_members_as_percent_of_their_mean_size": 11.0}, "B2GP-PLYP-D3(BJ) against ωB97M-V": {"on_each_member's_sign": {"agree": 17, "disagree": 0}, "on_each_pair's_order": {"agree": 123, "disagree": 0, "too_close_to_tell": 13}, "mean_difference": 0.0194, "mean_absolute_difference_as_percent_of_the_mean_size": 0.3, "mean_absolute_difference_in_changes_between_members_as_percent_of_their_mean_size": 8.9}, "CCSD(T) against ωB97M-V": {"on_each_member's_sign": {"agree": 15, "disagree": 0}, "on_each_pair's_order": {"agree": 97, "disagree": 0, "too_close_to_tell": 8}, "mean_difference": 0.0567, "mean_absolute_difference_as_percent_of_the_mean_size": 0.5, "mean_absolute_difference_in_changes_between_members_as_percent_of_their_mean_size": 8.6}}}, {"quantity": "the threshold at 0 K of dissociative attachment, with the electron on what remains, in eV", "methods_and_checks": ["A threshold is the least energy that an electron has to bring for the parts at rest, with no barrier or resonance calculated, and a negative one means that the step gives out energy. Single points in PySCF, in a triple-zeta basis with diffuse functions (quadruple zeta for CCSD(T)), on ωB97X-D3(BJ) structures, with a shared spin–orbit shift and, unless the value is vertical, zero-point energy. A member may never have been made. Each ion has the lowest form that any start reached. Other isomers weren't searched for, and may lie lower. Thresholds of attachment aren't checked against measurements."], "members": [{"member": "e⁻ + ZrCpCl2 → ZrCpCl⁻ + Cl (X = Cp)", "note": "The methods disagree on the spin of ZrCpCl⁻: the doublet is lower in ωB97M-V, by up to 0.03 eV. The relaxed ZrCpCl⁻ is taken as the quartet in every method.", "ωB97M-V": 4.49, "PBE0-D3(BJ)": 4.21, "r²SCAN-D4": 4.21, "B2GP-PLYP-D3(BJ)": 4.45, "CCSD(T)": 4.36}, {"member": "e⁻ + ZrHCl2 → ZrHCl⁻ + Cl (X = H)", "ωB97M-V": 4.23, "PBE0-D3(BJ)": 4.34, "r²SCAN-D4": 4.37, "B2GP-PLYP-D3(BJ)": 4.33, "CCSD(T)": 4.17}, {"member": "e⁻ + ZrMeCl2 → ZrMeCl⁻ + Cl (X = Me)", "note": "In the reference determinant of B2GP-PLYP-D3(BJ), ZrMeCl⁻ is a mixture of spins (⟨S²⟩ is 1.03, against 0.75 for a pure doublet), which makes B2GP-PLYP-D3(BJ) less sure.", "ωB97M-V": 4.3, "PBE0-D3(BJ)": 4.42, "r²SCAN-D4": 4.47, "B2GP-PLYP-D3(BJ)": 4.43, "CCSD(T)": 4.21}, {"member": "e⁻ + ZrEtCl2 → ZrEtCl⁻ + Cl (X = Et)", "note": "ZrEtCl2 has 1 further Zr–C contact at a bonding distance (2.58 Å) and 1 further Zr–H contact at a bonding distance (2.15 Å). In the reference determinant of B2GP-PLYP-D3(BJ), ZrEtCl⁻ is a mixture of spins (⟨S²⟩ is 1.13, against 0.75 for a pure doublet), which makes B2GP-PLYP-D3(BJ) less sure.", "ωB97M-V": 4.52, "PBE0-D3(BJ)": 4.63, "r²SCAN-D4": 4.66, "B2GP-PLYP-D3(BJ)": 4.65, "CCSD(T)": 4.41}, {"member": "e⁻ + ZrFCl2 → ZrFCl⁻ + Cl (X = F)", "note": "The methods disagree on the spin of ZrFCl⁻: the quartet is lower in r²SCAN-D4, by up to 0.04 eV. The relaxed ZrFCl⁻ is taken as the doublet in every method.", "ωB97M-V": 4.01, "PBE0-D3(BJ)": 4.19, "r²SCAN-D4": 4.39, "B2GP-PLYP-D3(BJ)": 4.07, "CCSD(T)": 3.94}, {"member": "e⁻ + ZrCl3 → ZrCl2⁻ + Cl (X = Cl)", "ωB97M-V": 3.72, "PBE0-D3(BJ)": 3.95, "r²SCAN-D4": 3.96, "B2GP-PLYP-D3(BJ)": 3.82, "CCSD(T)": 3.7}, {"member": "e⁻ + ZrCl2Br → ZrClBr⁻ + Cl (X = Br)", "note": "The methods disagree on the spin of ZrClBr⁻: the quartet is lower in PBE0-D3(BJ), by up to 0.02 eV. The relaxed ZrClBr⁻ is taken as the doublet in every method.", "ωB97M-V": 3.66, "PBE0-D3(BJ)": 3.9, "r²SCAN-D4": 3.91, "B2GP-PLYP-D3(BJ)": 3.77, "CCSD(T)": 3.64}, {"member": "e⁻ + ZrCl2I → ZrClI⁻ + Cl (X = I)", "note": "The methods disagree on the spin of ZrClI⁻: the quartet is lower in PBE0-D3(BJ) and r²SCAN-D4, by up to 0.09 eV. The relaxed ZrClI⁻ is taken as the doublet in every method.", "ωB97M-V": 3.58, "PBE0-D3(BJ)": 3.84, "r²SCAN-D4": 3.84, "B2GP-PLYP-D3(BJ)": 3.73, "CCSD(T)": 3.59}, {"member": "e⁻ + ZrCl2(NH2) → ZrCl(NH2)⁻ + Cl (X = NH2, amido)", "ωB97M-V": 4.43, "PBE0-D3(BJ)": 4.56, "r²SCAN-D4": 4.73, "B2GP-PLYP-D3(BJ)": 4.5, "CCSD(T)": 4.33}, {"member": "e⁻ + ZrCl2(NMe2) → ZrCl(NMe2)⁻ + Cl (X = NMe2, dimethylamido)", "ωB97M-V": 4.57, "PBE0-D3(BJ)": 4.67, "r²SCAN-D4": 4.72, "B2GP-PLYP-D3(BJ)": 4.65, "CCSD(T)": 4.49}, {"member": "e⁻ + ZrCl2(NEtMe) → ZrCl(NEtMe)⁻ + Cl (X = NEtMe, ethylmethylamido)", "ωB97M-V": 4.56, "PBE0-D3(BJ)": 4.66, "r²SCAN-D4": 4.69, "B2GP-PLYP-D3(BJ)": 4.66, "CCSD(T)": 4.48}, {"member": "e⁻ + ZrCl2(NEt2) → ZrCl(NEt2)⁻ + Cl (X = NEt2, diethylamido)", "ωB97M-V": 4.58, "PBE0-D3(BJ)": 4.66, "r²SCAN-D4": 4.69, "B2GP-PLYP-D3(BJ)": 4.68}, {"member": "e⁻ + ZrCl2(OH) → ZrCl(OH)⁻ + Cl (X = OH, hydroxo)", "ωB97M-V": 4.3, "PBE0-D3(BJ)": 4.46, "r²SCAN-D4": 4.52, "B2GP-PLYP-D3(BJ)": 4.36, "CCSD(T)": 4.22}, {"member": "e⁻ + ZrCl2(OMe) → ZrCl(OMe)⁻ + Cl (X = OMe, methoxo)", "ωB97M-V": 4.29, "PBE0-D3(BJ)": 4.44, "r²SCAN-D4": 4.61, "B2GP-PLYP-D3(BJ)": 4.36, "CCSD(T)": 4.23}, {"member": "e⁻ + ZrCl2(OEt) → ZrCl(OEt)⁻ + Cl (X = OEt, ethoxo)", "ωB97M-V": 4.3, "PBE0-D3(BJ)": 4.46, "r²SCAN-D4": 4.53, "B2GP-PLYP-D3(BJ)": 4.38, "CCSD(T)": 4.24}, {"member": "e⁻ + ZrCl2(OiPr) → ZrCl(OiPr)⁻ + Cl (X = OiPr, isopropoxo)", "ωB97M-V": 4.29, "PBE0-D3(BJ)": 4.46, "r²SCAN-D4": 4.52, "B2GP-PLYP-D3(BJ)": 4.38, "CCSD(T)": 4.24}, {"member": "e⁻ + ZrCl2(OtBu) → ZrCl(OtBu)⁻ + Cl (X = OtBu, tert-butoxo)", "ωB97M-V": 4.29, "PBE0-D3(BJ)": 4.46, "r²SCAN-D4": 4.61, "B2GP-PLYP-D3(BJ)": 4.37}], "agreement": {"margin": 0.05, "all methods": {"on_each_member's_sign": {"agree": 17, "disagree": 0}, "on_each_pair's_order": {"agree": 90, "disagree": 12, "too_close_to_tell": 34}}, "PBE0-D3(BJ) against ωB97M-V": {"on_each_member's_sign": {"agree": 17, "disagree": 0}, "on_each_pair's_order": {"agree": 104, "disagree": 8, "too_close_to_tell": 24}, "mean_difference": 0.129, "mean_absolute_difference_as_percent_of_the_mean_size": 3.8, "mean_absolute_difference_in_changes_between_members_as_percent_of_their_mean_size": 30.5}, "r²SCAN-D4 against ωB97M-V": {"on_each_member's_sign": {"agree": 17, "disagree": 0}, "on_each_pair's_order": {"agree": 97, "disagree": 10, "too_close_to_tell": 29}, "mean_difference": 0.195, "mean_absolute_difference_as_percent_of_the_mean_size": 5.4, "mean_absolute_difference_in_changes_between_members_as_percent_of_their_mean_size": 41.0}, "B2GP-PLYP-D3(BJ) against ωB97M-V": {"on_each_member's_sign": {"agree": 17, "disagree": 0}, "on_each_pair's_order": {"agree": 105, "disagree": 0, "too_close_to_tell": 31}, "mean_difference": 0.0865, "mean_absolute_difference_as_percent_of_the_mean_size": 2.1, "mean_absolute_difference_in_changes_between_members_as_percent_of_their_mean_size": 12.2}, "CCSD(T) against ωB97M-V": {"on_each_member's_sign": {"agree": 15, "disagree": 0}, "on_each_pair's_order": {"agree": 87, "disagree": 0, "too_close_to_tell": 18}, "mean_difference": -0.0667, "mean_absolute_difference_as_percent_of_the_mean_size": 1.6, "mean_absolute_difference_in_changes_between_members_as_percent_of_their_mean_size": 11.7}}}]}